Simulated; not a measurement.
{"formula": "ZrGe2O6", "space_group": "P-31m", "property": "electric field gradients and quadrupole couplings", "method": {"name": "r²SCAN", "program": "dft", "known_error": "In our tests on 74 crystals, 83 quadrupole couplings of various elements lay typically 10% from the measured ones, and within 25% four times in five, though small ones can be far off."}, "notes": ["The gradients are for atoms at rest. Vzz is the tensor's principal value of largest size. A coupling is the size of eQVzz/h, for the isotope's tabulated quadrupole moment Q (Stone, IAEA, INDC(NDS)-0833, 2021).", "The remaining notes are on the crystal's structure and ground state.", "The gap in r²SCAN is typically 20 to 30% too narrow, by our tests."], "structure": {"cell": {"a": 4.871, "c": 4.579}, "sites": [["Zr", "1a", 0, 0, 0], ["Ge", "2d", "1/3", "2/3", 0.5], ["O", "6k", 0.3528, 0, 0.2736]], "relaxed_in": "r²SCAN", "starting_structure": "a calculated one, made by putting other elements into a structure from the Materials Project or the Crystallography Open Database and relaxing it with the learned potential PET-OMat"}, "values": {"sites": {"Zr": {"Vzz_1e21_V_per_m2": -4.59, "asymmetry": 0.0, "isotope": "91Zr", "quadrupole_coupling_size_MHz": 19.6, "highest_NQR_line_MHz": 5.87}, "Ge": {"Vzz_1e21_V_per_m2": 1.48, "asymmetry": 0.0, "isotope": "73Ge", "quadrupole_coupling_size_MHz": 7.02, "highest_NQR_line_MHz": 1.17}, "O": {"Vzz_1e21_V_per_m2": -8.57, "asymmetry": 0.27, "Vzz_axis": "at 86° to its shortest bond (to Ge)", "isotope": "17O", "quadrupole_coupling_size_MHz": 5.3, "highest_NQR_line_MHz": 1.57}}}, "ground_state": {"method": "r²SCAN", "program": "dft", "energy_above_hull_meV_per_atom": 35, "magnetic_order": "none"}, "notes_on_the_results": {"notes": ["By Löwdin's projections, O's p orbital along the axis of Vzz holds 1.82 electrons, and the two across it 1.61 each on average. These counts move charge from anions to cations, so they compare only between sites with like neighbours, and to about 0.03 electron. In our tests such counts followed large changes of a gradient, but not always those of about 10%."]}, "run_times": {"this_property": ["r²SCAN single point with electric field gradients (9 atoms, 8×8×8 k-mesh): 6 s on 4 vCPUs (AMD EPYC).", "r²SCAN single point (9 atoms, 8×8×8 k-mesh): 9 s on 4 vCPUs (AMD EPYC).", "Together these used 60 vCPU-seconds."]}}